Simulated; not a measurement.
{"formula": "La2Y7", "space_group": "P-31m", "property": "a calculation that gave no result", "of": {"calculation": "the spins' linear response", "settings": {"transition": "Curie", "functional": "r2SCAN"}}, "method": {"name": "the spins' linear response, for the crystal as relaxed in r²SCAN", "program": "dft"}, "notes": ["The remaining notes are on the crystal's structure and ground state.", "r²SCAN can give a metal moments that are too large, or that the real one lacks, and can choose the wrong order."], "caution": "The crystal's structure or ground state is in some doubt; see the notes after the results.", "structure": {"cell": {"a": 6.345, "c": 8.937}, "sites": [["La", "2c", "1/3", "2/3", 0], ["Y", "1a", 0, 0, 0], ["Y", "6k", 0.3338, 0, 0.3359]], "relaxed_in": "r²SCAN", "starting_structure": "a calculated one from the Alexandria database"}, "ground_state": {"method": "r²SCAN", "program": "dft", "energy_above_hull_meV_per_atom": 45, "magnetic_order": "ferromagnetic", "kind_of_order_is_decided_in_this_method": false}, "notes_on_the_results": {"notes": ["The calculation in r²SCAN gave no ordering temperature. The response couldn't be completed, as happens where a moment dies on the finer mesh or the state is unstable, so there are no values.", "The remaining notes are on the crystal's structure and ground state.", "The magnetic order is undecided, since a rougher run with opposed spins, which are slight within the atomic spheres, ended near or below parallel spins and wasn't followed up.", "In its magnetic order, a distortion shifts atoms by up to 0.02 Å, which is averaged out in the structure that is given."]}, "run_times": {"this_calculation": ["r²SCAN single point (9 atoms, 48 k-points, spin-polarised, light settings): 27 s on 4 vCPUs (AMD EPYC).", "r²SCAN single point with exchange couplings, stopped by an error (9 atoms, 384 k-points, spin-polarised): 3.2 min on 16 vCPUs (AMD EPYC).", "Together these used 52 vCPU-minutes."]}}